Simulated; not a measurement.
{"material": "AlN with B on 16.7% of the cation sites, with the dopants in quasi-random arrangement 2, stress-free", "wanted": "its permittivity, stiffness and piezoelectric constants", "series": ["AlN with 8 B on cation sites, in a cell of 48 formula units, stress-free: the dopants' arrangement changes", "AlN with 8 X on cation sites, in a cell of 48 formula units, with the dopants in quasi-random arrangement 2, stress-free: the element X changes", "AlN with n B on cation sites, in a cell of 48 formula units, with the dopants in quasi-random arrangement 2, stress-free: the number n changes"], "method": "Plane-wave PAW DFT in our DFT code, at 0 K, in a neutral periodic cell of 48 formula units, Al40B8N48, with a smooth cutoff centred at 570 eV (510 in HSE06). Structures were searched with the learned potential PET-MAD, and relaxed on the forces of r²SCAN+rVV10. The cations are in one fixed quasi-random arrangement. The cell's a and c are relaxed, and it keeps its hexagonal shape. Values in r²SCAN, PBEsol, LDA and HSE06 are each relaxed again in that functional, on its own lattice. Gaps are between the last filled and the first empty level on four k-points that include Γ, after a search for lower electronic states. Optical permittivities and Born charges are by perturbation theory, on k-points that our DFT code refines. The ions' harmonic response, the stiffness and the Berry phases are by finite differences on the k-point (¼, ¼, ¼), and in HSE06 on those four points.", "definitions": "Permittivities are relative and at fixed strain, stiffnesses are at fixed field, and piezoelectric constants are the proper ones. All are those of one domain, with no part from moving walls, hopping defects or a change of phase. Axis 3 is c, from a cation to the anion that it bonds along c, and the tensors are averaged about it. d33f = e33/C33 and e31f = e31 − e33·C13/C33 are a clamped film's, kt² = e33²/(e33² + ε₀·ε33·C33), and the sound speed is the longitudinal one at open circuit. The effective polar frequency is that at which one vibration with all the Born charges' strength would give the ions' part of the permittivity. The shifts are means along axis 3, for a field or a strain along it, and linearity is tested only there. Coordinations are Hoppe's effective ones.", "known_errors": ["Mean errors of r²SCAN+rVV10 against measurements at room temperature, with marks that were set beforehand: undoped wurtzites' stiffness, 5% on 15 values (mark 10%); undoped wurtzites' piezoelectric constants, 17% on 6 values (mark 20%); undoped wurtzites' static permittivity, 8% on 5 values (mark 15%); AlScN's stiffness, 5% on 14 values (mark 10%) and 8% on 6 changes with doping (mark 50%); AlScN's piezoelectric constants e, 10% on 11 values (mark 20%) and 22% on 2 changes with doping (mark 50%); AlScN's piezoelectric constants d, 13% on 7 values (mark 30%); d33 in wurtzite alloys other than AlScN, 57% on 4 values (mark 30%), which misses; their gain in d33, 37% on 6 changes with doping (mark 50%); AlN alloys' coupling, 36% on 7 values (mark 30%) and 65% on 2 changes with doping (mark 50%), which misses; AlN alloys' sound speed, 6% on 5 values (mark 7%) and 20% on 3 changes with doping (mark 50%); AlN alloys' static permittivity, 19% on 8 values (mark 20%); wurtzites' optical permittivity, 12% on 11 values (mark 10%) and 37% on 5 changes with doping (mark 50%), which misses.", "For AlN and its alloys alone, the sizes were off by these amounts: static permittivity −35 to +15% (9 values); constants e −13 to +24% (14 values); constants d −22 to +28% (9 values); coupling −4 to +94% (7 values); stiffness −16 to +14% (19 values); optical permittivity −6 to −3% (3 values).", "Most alloys' measured values are films' or resonators', and laboratories differ by up to about half, so that error may not all be the method's. Strained films, GaN's piezoelectric constants and hosts other than AlN, GaN and ZnO weren't checked against measurements.", "Against denser k-meshes, in three alloys, the semilocal permittivities, stiffnesses and e33 moved by 0.2% at most, and the shears' e by under 2%.", "In 8 polar cells VASP, along our DFT code's patterns of shifts, differed on average by 12.6% in the ions' part of ε33, 1.2% in e33 and 0.3% in C33.", "In 12 nitride alloys, the standard deviation between two or three quasi-random arrangements was 0 to 8% in e33, 1 to 12% in d33f and 0 to 5% in ε33."], "phases": {"wurtzite": {"static_permittivity_33": {"r²SCAN+rVV10": 9.92, "r²SCAN": 10.0, "PBEsol": 10.37, "LDA": 10.05, "HSE06": 9.71}, "static_permittivity_11": {"r²SCAN+rVV10": 9.57, "r²SCAN": 9.17, "PBEsol": 9.22, "LDA": 8.9, "HSE06": 8.83}, "optical_permittivity_33": {"r²SCAN+rVV10": 4.5, "r²SCAN": 4.49, "PBEsol": 4.89, "LDA": 4.79, "HSE06": 4.42}, "optical_permittivity_11": {"r²SCAN+rVV10": 4.34, "r²SCAN": 4.34, "PBEsol": 4.69, "LDA": 4.6, "HSE06": 4.27}, "e33_C_per_m2": {"r²SCAN+rVV10": 1.32, "r²SCAN": 1.3, "PBEsol": 1.46, "LDA": 1.53, "HSE06": 1.39}, "e31_C_per_m2": {"r²SCAN+rVV10": -0.38, "r²SCAN": -0.36, "PBEsol": -0.55, "LDA": -0.58, "HSE06": -0.48}, "e15_C_per_m2": {"r²SCAN+rVV10": -0.01, "r²SCAN": -0.09, "PBEsol": -0.21, "LDA": -0.24, "HSE06": -0.14}, "d33_pm_per_V": {"r²SCAN+rVV10": 4.1, "r²SCAN": 4.1, "PBEsol": 5.0, "LDA": 5.0, "HSE06": 4.4}, "d31_pm_per_V": {"r²SCAN+rVV10": -1.6, "r²SCAN": -1.6, "PBEsol": -2.1, "LDA": -2.1, "HSE06": -1.8}, "d15_pm_per_V": {"r²SCAN+rVV10": -0.1, "r²SCAN": -0.7, "PBEsol": -1.7, "LDA": -1.9, "HSE06": -1.1}, "d33f_pm_per_V": {"r²SCAN+rVV10": 3.19, "r²SCAN": 3.2, "PBEsol": 3.78, "LDA": 3.77, "HSE06": 3.36}, "e31f_C_per_m2": {"r²SCAN+rVV10": -0.76, "r²SCAN": -0.73, "PBEsol": -0.99, "LDA": -1.05, "HSE06": -0.89}, "thickness_coupling_kt2_percent": {"r²SCAN+rVV10": 4.6, "r²SCAN": 4.5, "PBEsol": 5.7, "LDA": 6.1, "HSE06": 5.2}, "C33_GPa": {"r²SCAN+rVV10": 413, "r²SCAN": 406, "PBEsol": 387, "LDA": 406, "HSE06": 414}, "C11_GPa": {"r²SCAN+rVV10": 396, "r²SCAN": 393, "PBEsol": 399, "LDA": 422, "HSE06": 421}, "C12_GPa": {"r²SCAN+rVV10": 133, "r²SCAN": 124, "PBEsol": 142, "LDA": 151, "HSE06": 144}, "C13_GPa": {"r²SCAN+rVV10": 118, "r²SCAN": 116, "PBEsol": 117, "LDA": 123, "HSE06": 121}, "C44_GPa": {"r²SCAN+rVV10": 130, "r²SCAN": 133, "PBEsol": 122, "LDA": 127, "HSE06": 133}, "sound_speed_along_c_km_per_s": {"r²SCAN+rVV10": 11.4, "r²SCAN": 11.34, "PBEsol": 11.14, "LDA": 11.3, "HSE06": 11.44}, "gap_eV": {"r²SCAN+rVV10": 5.02, "r²SCAN": 4.76, "PBEsol": 4.29, "LDA": 4.56, "HSE06": 5.8}, "lattice_constants_A": {"r²SCAN+rVV10": [3.021, 4.84], "r²SCAN": [3.027, 4.842], "PBEsol": [3.026, 4.847], "LDA": [3.003, 4.81], "HSE06": [3.019, 4.832]}, "what_explains_them_in_r²SCAN+rVV10": {"c_over_a": 1.602, "mean_u": 0.3809, "least_and_most_buckling_of_a_column_A": [0.5, 0.81], "volume_per_cation_site_A3": 19.12, "density_g_per_cm3": 3.326, "by_element": {"Al": {"coordination": 4.0, "bond_A": 1.876, "bader_charge_e": 2.5, "born_charge_11_33_e": [2.54, 2.72], "shift_against_N_pm_per_MV_per_cm": 0.21, "shift_against_N_pm_per_percent_of_strain": 0.97}, "B": {"coordination": 3.8, "bond_A": 1.644, "bader_charge_e": 2.19, "born_charge_11_33_e": [2.33, 2.29], "shift_against_N_pm_per_MV_per_cm": 0.21, "shift_against_N_pm_per_percent_of_strain": -0.21}, "N": {"coordination": 3.7, "bond_A": 1.813, "bader_charge_e": -2.45, "born_charge_11_33_e": [-2.5, -2.65]}}, "largest_shear_stress_that_the_held_shape_leaves_GPa": 0.8, "effective_polar_frequency_11_33_per_cm": [601, 622], "ions'_part_of_the_permittivity_33": {"linear": 5.41, "between fields of ±1 MV/cm": 5.41}, "with_the_ions_clamped": {"e33_C_per_m2": -0.47, "C33_GPa": 519}, "ions'_part_of_e33_C_per_m2": {"linear": 1.78, "between strains of ±0.5%": 1.78}}}}, "changes": {"from": "AlN with B on 16.7% of the cation sites, stress-free", "the wurtzite phase's static permittivity along c": {"r²SCAN+rVV10": -0.13, "r²SCAN": -0.12, "PBEsol": -0.13, "LDA": -0.12, "HSE06": -0.13, "methods_agree_on_the_sign": "yes"}, "the wurtzite phase's e33, in C/m²": {"r²SCAN+rVV10": 0.14, "r²SCAN": 0.19, "PBEsol": 0.09, "LDA": 0.08, "HSE06": 0.1, "methods_agree_on_the_sign": "yes"}, "the wurtzite phase's d33 with its plane clamped, in pm/V": {"r²SCAN+rVV10": 0.27, "r²SCAN": 0.44, "PBEsol": 0.17, "LDA": 0.13, "HSE06": 0.19, "methods_agree_on_the_sign": "yes"}, "the wurtzite phase's thickness coupling kt², in %": {"r²SCAN+rVV10": 0.9, "r²SCAN": 1.2, "PBEsol": 0.6, "LDA": 0.6, "HSE06": 0.7, "methods_agree_on_the_sign": "yes"}, "the wurtzite phase's C33, in GPa": {"r²SCAN+rVV10": 9, "r²SCAN": 5, "PBEsol": 7, "LDA": 7, "HSE06": 7, "methods_agree_on_the_sign": "yes"}}, "r²SCAN+rVV10_structure_of_the_wurtzite_phase": {"cell_A": [[9.062, 0.0, 0.0], [0.0, 10.463, 0.0], [0.0, 0.0, 9.679]], "fractional_positions": {"Al": "0.0028 0.0017 0.0053; 0.1788 0.2470 0.0003; 0.9944 0.1635 0.2517; 0.1699 0.4134 0.2450; 0.0036 0.9990 0.4940; 0.1709 0.2441 0.5012; 0.9963 0.1661 0.7508; 0.1739 0.4188 0.7558; 0.0047 0.5060 0.0015; 0.1812 0.7536 0.9988; 0.9995 0.6744 0.2515; 0.1715 0.9179 0.2487; 0.0023 0.5001 0.5009; 0.1756 0.7534 0.5005; 0.9987 0.6708 0.7499; 0.1739 0.9210 0.7481; 0.3389 0.1650 0.2430; 0.4997 0.2444 0.4961; 0.3439 0.1620 0.7530; 0.4995 0.4097 0.7562; 0.3392 0.6584 0.2364; 0.5009 0.9163 0.2426; 0.3364 0.4971 0.4924; 0.4944 0.7556 0.4987; 0.3418 0.6634 0.7589; 0.4956 0.9221 0.7532; 0.6574 0.0028 0.9987; 0.8256 0.2535 0.9938; 0.6674 0.1674 0.2435; 0.8277 0.4160 0.2507; 0.6604 0.0046 0.4982; 0.8271 0.2490 0.5065; 0.8268 0.4168 0.7511; 0.6495 0.4994 0.0048; 0.8275 0.7594 0.0053; 0.6623 0.6688 0.2447; 0.6584 0.4998 0.4929; 0.8301 0.7534 0.4950; 0.6617 0.6708 0.7543; 0.8294 0.9252 0.7498", "B": "0.3410 0.9955 0.0056; 0.4961 0.2479 0.0024; 0.5002 0.4122 0.2413; 0.3351 0.0009 0.4990; 0.3441 0.4793 0.0129; 0.4951 0.7432 0.0078; 0.6581 0.1707 0.7533; 0.8307 0.9182 0.2539", "N": "0.9837 0.9890 0.2012; 0.1656 0.2440 0.1920; 0.9971 0.1689 0.4453; 0.1683 0.4128 0.4382; 0.0012 0.9989 0.6879; 0.1713 0.2495 0.6973; 0.0017 0.1710 0.9430; 0.1903 0.4263 0.9536; 0.9978 0.5041 0.1940; 0.1710 0.7493 0.1904; 0.0031 0.6711 0.4449; 0.1879 0.9264 0.4440; 0.0007 0.4981 0.6962; 0.1731 0.7493 0.6963; 0.0009 0.6761 0.9436; 0.1893 0.9310 0.9460; 0.3366 0.0003 0.1687; 0.5025 0.2611 0.1739; 0.3353 0.1471 0.4413; 0.4957 0.4088 0.4126; 0.3352 0.0021 0.6681; 0.5175 0.2427 0.6920; 0.3545 0.1561 0.9510; 0.4801 0.4012 0.9504; 0.3526 0.4833 0.1773; 0.4991 0.7503 0.1708; 0.3360 0.6637 0.4313; 0.4817 0.9265 0.4405; 0.3395 0.4978 0.6859; 0.4995 0.7558 0.6897; 0.3559 0.6584 0.9551; 0.4814 0.9105 0.9508; 0.6826 0.9928 0.1947; 0.8332 0.2510 0.1860; 0.6663 0.1681 0.4336; 0.8315 0.4175 0.4448; 0.6624 0.0214 0.6990; 0.8119 0.2417 0.7035; 0.6444 0.1779 0.9329; 0.8285 0.4259 0.9438; 0.6470 0.4917 0.1975; 0.8310 0.7686 0.1997; 0.6609 0.6699 0.4369; 0.8299 0.9197 0.4237; 0.6600 0.5022 0.6908; 0.8286 0.7556 0.6899; 0.6464 0.6770 0.9519; 0.8314 0.9247 0.9395"}}, "run_times": ["one phase's search with PET-MAD, and its r²SCAN+rVV10 relaxations in our DFT code, 2 runs (96 atoms): 178 to 307 s each on 8 vCPUs (AMD EPYC).", "r²SCAN+rVV10 relaxations and responses to fields and strains, for 1 phase, in our DFT code (96 atoms): 680 s on 16 vCPUs (AMD EPYC).", "the phases relaxed again in r²SCAN, in our DFT code, with steps from PET-MAD (96 atoms): 87 s on 8 vCPUs (AMD EPYC).", "r²SCAN relaxations and responses to fields and strains, for 1 phase, in our DFT code (96 atoms): 481 s on 16 vCPUs (AMD EPYC).", "the phases relaxed again in PBEsol, in our DFT code, with steps from PET-MAD (96 atoms): 54 s on 8 vCPUs (AMD EPYC).", "PBEsol relaxations and responses to fields and strains, for 1 phase, in our DFT code (96 atoms): 413 s on 16 vCPUs (AMD EPYC).", "the phases relaxed again in LDA, in our DFT code, with steps from PET-MAD (96 atoms): 37 s on 8 vCPUs (AMD EPYC).", "LDA relaxations and responses to fields and strains, for 1 phase, in our DFT code (96 atoms): 262 s on 16 vCPUs (AMD EPYC).", "HSE06 relaxations and responses to fields and strains, for 1 phase, in our DFT code (96 atoms): 115 s on one H200."]}